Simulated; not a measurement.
{"formula": "MgW2O6", "space_group": "Pmn2_1", "property": "surface energy and band edges", "of": {"face": "(0 1 0)", "termination": "2 O, with W2O at 1.00 Å beneath it as cut"}, "method": {"name": "r²SCAN+U (U = 3 eV on W) on a slab", "program": "dft"}, "notes": ["Those differ slightly, which adds to the error of any difference between the runs, and can by itself fail a check.", "The cut breaks 10.4 W–O (1.86 Å) bonds per nm², for the two new faces together.", "In the slab, the orbitals that have a U started from the crystal's own filling. The free atoms were slightly shaken. The outer ions' other fillings weren't searched, and one may lie lower.", "The slab is bare and stoichiometric. A learned potential (PET-OMat) chose its cut and starting positions, from which r²SCAN+U relaxed it.", "The values leave out spin–orbit coupling.", "The remaining notes are on the crystal's structure and ground state.", "The gap in r²SCAN+U may be too narrow, but a U on Mo or W can also open a gap in a crystal that is really a metal.", "The magnetic orders were compared without spin–orbit coupling, which is strong on W, and can change which is lowest.", "r²SCAN+U can choose the wrong magnetic order, or give one to a crystal that really has none.", "A U can give moments to a compound with one d electron that really has none, as it does the metal SrVO₃, and VO₂, whose ions really pair."], "caution": "Some of these results are doubtful; see the notes after them.", "structure": {"cell": {"a": 7.517, "b": 5.439, "c": 5.093}, "sites": [["Mg", "2a", 0, 0.1779, 0], ["W", "4b", 0.2463, 0.7412, 0.0185], ["O", "2a", 0, 0.2707, 0.387], ["O", "2a", 0, 0.7946, 0.1304], ["O", "4b", 0.1824, 0.4463, 0.8584], ["O", "4b", 0.1914, 0.9839, 0.7499]], "relaxed_in": "r²SCAN+U (U = 3 eV on W)", "starting_structure": "a calculated one from the Alexandria database", "slab": {"atoms": 36, "thickness_A": 10.9, "surface_cell": {"a": 5.09, "b": 7.52, "gamma": 90.0}}}, "values": {"surface_energy_J_per_m2": null, "ionisation_energy_eV": null, "electron_affinity_eV": null}, "ground_state": {"method": "r²SCAN+U", "program": "dft", "energy_above_hull_meV_per_atom": 133, "magnetic_order": "antiferromagnetic"}, "notes_on_the_results": {"notes": ["The slab, or the cell that it's set against, may not have kept the crystal's state of spins and orbitals. So its figures are unreliable, and none is given as a value.", "The remaining notes are on the crystal's structure and ground state.", "Against the structure on which the magnetic orders were first compared, the lowest one's relaxation strains the crystal by up to 1.4% and shifts atoms by up to 0.07 Å."], "on_the_method": {"known_error": "None applies, since it gives no value."}}, "run_times": {"this_property": ["The learned potential PET-OMat, first guess at the structure, which DFT may not use (18 atoms): 12 s on 4 vCPUs (AMD EPYC).", "The learned potential PET-OMat, screening and relaxations of candidate slabs, 4 runs: from 3.6 min (at most 96 atoms, 1 face) to 8.5 min (at most 96 atoms, 13 faces) on 16 vCPUs (AMD EPYC), summing to 20 min.", "r²SCAN+U relaxation in a fixed cell, 11 runs (spin-polarised): from 64 s (18 atoms, 168 k-points, 7 steps) to 7.9 min (72 atoms, 15 k-points, cell with vacuum, 12 steps) on 16 vCPUs (AMD EPYC), summing to 43 min.", "r²SCAN+U single point, 16 runs (spin-polarised): from 23 s (18 atoms, 180 k-points) to 11 min (54 atoms, 110 k-points, cell with vacuum) on 16 vCPUs (AMD EPYC), summing to 33 min.", "r²SCAN+U single point with band energies, 3 runs (spin-polarised): from 14 s (18 atoms, 96 k-points, bands at 1 k-point) to 7.8 min (108 atoms, 18 k-points, bands at 22 k-points, cell with vacuum) on 16 vCPUs (AMD EPYC), summing to 11 min.", "r²SCAN+U single point with band energies (18 atoms, 32 k-points, bands at 1 k-point, spin-polarised): 19 s on 4 vCPUs (AMD EPYC).", "HSE06 single point with band energies (18 atoms, 32 k-points, bands at 3 k-points, spin-polarised): 74 s on 16 vCPUs (AMD EPYC).", "PBEsol+U single point, 2 runs (18 atoms, 18 k-points, spin-polarised): 10 to 11 s each on 4 vCPUs (AMD EPYC).", "PBEsol+U search for the lowest filling of the orbitals (18 atoms, 18 k-points, spin-polarised, light settings): 53 s on 4 vCPUs (AMD EPYC).", "HSE06 single point with band energies (18 atoms, 32 k-points, bands at 3 k-points, spin-polarised): 2.7 min on 16 vCPUs (AMD EPYC).", "HSE06 single point (72 atoms, 8 k-points, spin-polarised, cell with vacuum): 2.8 h on 32 vCPUs (AMD EPYC).", "HSE06 single point (36 atoms, 12 k-points, spin-polarised, cell with vacuum): 62 min on 16 vCPUs (AMD EPYC).", "Together these used 137 vCPU-hours.", "These runs were for 5 cuts of its faces together."]}}